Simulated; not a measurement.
{"molecule": "SeH(SiH3)", "what": "The cross section and rate for the ionisation of hydrido(silyl)selenium by electrons, with its polarisability, in the gas", "formula": "H4SeSi", "ligands": {"SiH3": "silyl"}, "about": "Each species is calculated as one molecule in vacuum, in its lowest form found. Molecules are chosen to fill series, and some have never been made.", "series": ["The ions of MH(SiH3), in the gas", "The ions of Se(SiH3)X, in the gas", "The ions of SeHX, in the gas", "The ions of SeH₂₋ₙ(SiH3)ₙ, in the gas"], "method": {"structure": "The lowest form found of the neutral, a singlet, from starts that the learned potential OrbMol-v2 proposed. It was relaxed in ωB97X-D3(BJ), in PySCF.", "cross_section": "The binary-encounter-Bethe (BEB) model of Kim and Rudd (Phys. Rev. A 50, 3954), a formula with no fitted constant, on the binding and kinetic energies of Hartree–Fock orbitals from PySCF 2.15.1. Those are in def2-TZVP. The level with the largest share (95%) of the orbital that ωB97X-D3(BJ)'s ion lacks is moved to ωB97M-V's vertical ionisation energy, as is any that lies above that, and the others keep Hartree–Fock's energies, which are often too deep. The rates depend strongly on those levels, so they're rougher than the peak. It's the total over all the ions that a collision gives, but leaves out excitation followed by autoionisation. Orbitals of like energies are listed together. Atoms beyond Ne have that basis uncontracted, and SBKJC core potentials, after Huo and Kim (Chem. Phys. Lett. 319, 576). Ionisation from those cores is left out.", "on_G₀W₀'s_levels": "The same sum, on ωB97X-D3(BJ)'s orbitals in that basis, with their binding energies from PySCF's G₀W₀ (density-fitted, by analytic continuation), and with no level moved. Each estimates a band of the photoelectron spectrum, without spin–orbit coupling, though beyond about 20 eV a real band often breaks up into satellites. Levels that DFT puts deeper than 40 eV only keep DFT's energies, and are marked so. A level's make-up is Löwdin's, in the free atoms' orbitals.", "dipole_and_polarisability": "ωB97M-V without its VV10 term, in PySCF, with all electrons in x2c-TZVPPall and diffuse functions. The polarisability is the electronic part alone, from the dipole in small static fields."}, "checks_against_measurements": ["On 13 measured peak cross sections of main-group molecules (etchants, CO2 and halides of Si, Ga, Ge and Sn), BEB on Hartree–Fock's levels is off by a mean of 1.54 Å² (20.6%), and it misses the limits that were set beforehand (20% in values, 50% in their differences, and 85% of those with the right sign). Its mean signed error is -9.8%, and its largest is 3.71 Å². Its differences between related molecules are 38% off, and 10 of the 11 that are clearly not zero have the right sign. On those 13, BEB on G₀W₀'s levels is off by 22.7%, and misses the limits too. On 7 more (alcohols, oxides of nitrogen and C2H2), which are too few to judge, the two are off by 12.5% and 20.6%, or 16.1% and 19.5% with a rough value for SiMe4.", "The rates, and the cross sections away from the peak, aren't checked.", "On 240 measured photoelectron bands up to 20 eV, of 50 small closed-shell molecules with no metal (matched in order), G₀W₀ is off by a mean of 0.24 eV (1.6%) and at most 1.0 eV, which passes the limit of 3% that was set beforehand. On 58 measured first bands of closed shells, many with heavy atoms, G₀W₀ is off by a mean of 0.15 eV (1.3%) and at most 0.5 eV, which passes the limit of 3% that was set beforehand. Radicals' aren't checked.", "On 16 measured polarisabilities (of hydrides, halides, three metallocenes and OsO4), ωB97M-V is off by a mean of 0.31 Å³ (3.6%), which passes the limit of 6% that was set beforehand, as do its trends. It had no case like this one, so this counts as unchecked."], "vertical_ionisation_energy_eV": {"ωB97M-V": 9.36, "PBE0-D3(BJ)": 9.32, "r²SCAN-D4": 9.32, "B2GP-PLYP-D3(BJ)": 9.36, "CCSD(T)": 9.45}, "Hartree–Fock_orbitals_[binding_eV,kinetic_eV,electrons]": [[9.6, 15.2, 2, "moved to the ionisation energy"], [11.7, 15.5, 2], [13.2, 16.1, 2], [13.7, 14.2, 2], [14.5, 14.4, 2], [19.5, 10.0, 2], [25.6, 10.4, 2]], "BEB_cross_section_Å²": {"10 eV": 0.145, "12 eV": 0.65, "15 eV": 1.94, "20 eV": 4.29, "30 eV": 7.18, "50 eV": 8.93, "70 eV": 8.91, "100 eV": 8.22, "200 eV": 6.02, "500 eV": 3.32, "1000 eV": 1.96}, "its_peak": {"eV": 58, "Å²": 9.02}, "BEB_rate_coefficient_for_Maxwellian_electrons_m³_per_s": {"kT = 2 eV": {"value": 3.5e-16, "with_the_methods'_highest_and_lowest_ionisation_energies": [3.3e-16, 3.6e-16]}, "kT = 3 eV": {"value": 2.6e-15, "with_the_methods'_highest_and_lowest_ionisation_energies": [2.5e-15, 2.7e-15]}, "kT = 5 eV": {"value": 1.6e-14, "with_the_methods'_highest_and_lowest_ionisation_energies": [1.5e-14, 1.6e-14]}, "kT = 10 eV": {"value": 7.4e-14, "with_the_methods'_highest_and_lowest_ionisation_energies": [7.3e-14, 7.4e-14]}}, "on_G₀W₀'s_levels": {"G₀W₀_levels_[binding_eV,kinetic_eV,electrons,make-up]": [[9.4, 15.5, 2, "91% Se 4p"], [11.4, 15.6, 2, "65% Se 4p"], [12.7, 16.0, 2, "56% H 1s, 27% Si 3p"], [13.1, 14.1, 2, "53% H 1s, 39% Si 3p"], [14.0, 14.6, 2, "39% Se 4p, 35% H 1s"], [18.1, 10.0, 2, "43% Si 3s, 41% H 1s"], [22.4, 10.6, 2, "69% Se 4s"]], "BEB_cross_section_Å²": {"10 eV": 0.128, "12 eV": 0.657, "15 eV": 2.14, "20 eV": 4.65, "30 eV": 7.75, "50 eV": 9.51, "70 eV": 9.45, "100 eV": 8.68, "200 eV": 6.33, "500 eV": 3.47, "1000 eV": 2.04}, "its_peak": {"eV": 58, "Å²": 9.58}, "BEB_rate_coefficient_for_Maxwellian_electrons_m³_per_s": {"kT = 2 eV": 3.6e-16, "kT = 3 eV": 2.8e-15, "kT = 5 eV": 1.7e-14, "kT = 10 eV": 7.9e-14}, "agreement": "Its first level, at 9.42 eV, is 1% above ωB97M-V's vertical ionisation energy. Its peak is 6% above that on Hartree–Fock's levels, and its rate at kT = 3 eV is 6% above theirs."}, "in_ωB97M-V": {"dipole_moment_D": 0.81, "mean_polarisability_Å³": 8.64}, "atoms_in_ωB97X-D3(BJ)_Å": "Se 0.000 0.000 0.000; H -0.952 -0.202 1.093; Si -1.049 1.870 -0.739; H -2.439 1.575 -1.155; H -1.067 2.921 0.304; H -0.254 2.320 -1.902", "run_times": ["ωB97X-D3(BJ) relaxations of a neutral species, with its vibrations, and its single points in four functionals and with spin–orbit coupling, and its ions at that structure, its Hartree–Fock orbitals and its dipole in small fields, in PySCF (6 atoms): 126 s on 4 vCPUs (AMD EPYC).", "ωB97X-D3(BJ) single points of a neutral and its cation, with the neutral's Hartree–Fock orbitals and G0W0 levels, in PySCF (6 atoms): 25 s on 4 vCPUs (AMD EPYC)."]}